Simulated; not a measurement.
{"formula": "Y3Sc2Al3O12", "space_group": "Ia-3d", "property": "relaxed structure and ground state", "method": {"name": "PBE", "program": "dft", "in_general": "The crystal is relaxed with density functional theory in a plane-wave PAW code, using PBE, a GGA functional, with spin. DFT starts from a learned potential's guess (PET-MAD or PET-OMat) where that lies near the starting structure, and from the starting structure too where the guess goes far. A few collinear magnetic orders are tried wherever a moment survives, and the relaxation keeps the starting symmetry unless such an order lowers it. All this is at 0 K, for perfectly ordered crystals, without zero-point energy, spin–orbit coupling, a Hubbard U or long-range dispersion forces."}, "structure": {"cell": {"a": 12.422}, "sites": [["Y", "24c", 0.125, 0, 0.25], ["Sc", "16a", 0, 0, 0], ["Al", "24d", 0.375, 0, 0.25], ["O", "96h", 0.031, 0.0566, 0.6567]], "relaxed_in": "PBE", "starting_structure": "a calculated one from the Materials Project", "before_relaxation": {"space_group": "Ia-3d", "cell": {"a": 12.447}, "sites": [["Y", "24c", 0.125, 0, 0.25], ["Sc", "16a", 0, 0, 0], ["Al", "24d", 0.375, 0, 0.25], ["O", "96h", 0.0313, 0.0565, 0.6568]]}}, "values": {"volume_Å3_per_atom": 11.98, "density_g_per_cm3": 4.36, "formation_energy_eV_per_atom": -3.385, "band_gap_eV": 4.36, "least_direct_gap_eV": 4.36, "magnetic_order": "none"}, "notes_on_the_results": {"notes": ["Relaxed Y₃Sc₂Al₃O₁₂: space group Ia-3d, 80 atoms in the primitive cell, 11.98 Å³ per atom, 4.36 g/cm³", "Neighbours: Y has 8 O (4 at 2.36 and 4 at 2.46 Å). Sc has 6 O at 2.11 Å [ScO₆ octahedron, angles 86 to 94°]. Al has 4 O at 1.79 Å [AlO₄ tetrahedron, angles 99 to 115°]. O has 1 Al at 1.79 Å, 1 Sc at 2.11 Å (Al–O–Sc 126°) and 2 Y at 2.36 and 2.46 Å. The shortest Y–Al distance is 3.11 Å, Y–Sc 3.47 Å, Sc–Al 3.47 Å, Y–Y 3.80 Å and Al–Al 3.80 Å.", "Formation energy: −3.385 eV per atom, from hcp Y (space group P6_3/mmc), hcp Sc (space group P6_3/mmc), fcc Al (space group Fm-3m) and O₂ molecules.", "Magnetism: no moments survive from a start with parallel spins.", "Band gap (PBE): 4.36 eV, direct, at Γ."]}, "run_times": {"this_calculation": ["The learned potential PET-MAD, first guess at the structure, which DFT may not use (80 atoms): 20 s on 4 vCPUs (AMD EPYC).", "PBE single point, 2 runs (80 atoms): 13 s (3×3×3 k-mesh, spin-polarised) and 16 s (4×4×4 k-mesh) on 16 vCPUs (AMD EPYC).", "PBE relaxation (80 atoms, 3×3×3 k-mesh, 5 steps): 13 s on 16 vCPUs (AMD EPYC).", "PBE single point with band energies, 3 runs (80 atoms, 3×3×3 k-mesh): from 10 s (bands at 2 k-points) to 17 s (bands at 8 k-points) on 16 vCPUs (AMD EPYC), summing to 41 s.", "Together these used 23 vCPU-minutes."]}}